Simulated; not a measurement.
{"formula": "LiAgTcBr6", "space_group": "P-31c", "property": "relaxed structure and formation energy", "method": {"name": "r²SCAN+rVV10", "program": "dft"}, "notes": ["A learned potential took the relaxation's first steps, and DFT finished it. No distortion of lower symmetry was looked for, except any that an order of spins or orbitals brings, so the crystal may be unstable against one.", "The hull is built from a list of measured and predicted phases of these elements, in the same method. Most of those were relaxed by a learned potential and then loosely by DFT, which in a few left the potential's cell as it was.", "In our tests the cohesive energies of 22 transition metals missed by 0.4 eV per atom on average, and a compound carries its elements' errors in proportion.", "The density takes Tc's mass number as 98.", "The formation energy is relative to bcc Li, fcc Ag, hcp Tc and solid Br₂.", "Our list of phases has no other structure of this formula, so none was compared.", "Technetium has no stable isotope, so this crystal is radioactive.", "Its gap is called direct or indirect in the zone of the magnetic cell, which is twice as large as the crystal's primitive cell and folds its bands.", "Without a U, the gap in r²SCAN+rVV10 of a compound with moments on an open d shell can be several times too narrow.", "r²SCAN+rVV10 can choose the wrong magnetic order, or give one to a crystal that really has none."], "structure": {"cell": {"a": 6.611, "c": 12.196}, "sites": [["Li", "2c", "1/3", "2/3", 0.25], ["Ag", "2b", 0, 0, 0], ["Tc", "2d", "2/3", "1/3", 0.25], ["Br", "12i", 0.0162, 0.3618, 0.6302]], "relaxed_in": "r²SCAN+rVV10", "before_relaxation": {"source": "a calculated one from the Alexandria database", "space_group": "P-31c", "cell": {"a": 6.735, "c": 12.427}, "sites": [["Li", "2c", "1/3", "2/3", 0.25], ["Ag", "2b", 0, 0, 0], ["Tc", "2d", "2/3", "1/3", 0.25], ["Br", "12i", 0.0191, 0.3651, 0.6319]]}}, "values": {"formation_energy_eV_per_atom": -0.804, "energy_above_hull_meV_per_atom": 16, "cohesive_energy_eV_per_atom": 3.06, "band_gap_eV": 1.26, "gap_is_direct": false, "least_direct_gap_eV": 1.34, "density_g_per_cm3": 4.98, "volume_Å3_per_atom": 25.64, "magnetic_order": "antiferromagnetic", "kind_of_order_is_decided_in_this_method": true, "net_moment_μB_per_formula_unit": 0.0, "dimensions_of_bonding": 3, "is_polar": false, "nearest_neighbours_Å": {"Tc–Br": 2.52, "Li–Br": 2.66, "Ag–Br": 2.83}, "neighbours": {"Li": "6 Br at 2.66 Å [LiBr₆ octahedron, angles 82 to 93°]", "Ag": "6 Br at 2.83 Å [AgBr₆ octahedron]", "Tc": "6 Br at 2.52 Å [TcBr₆ octahedron]", "Br": "1 Tc at 2.52 Å, 1 Li at 2.66 Å and 1 Ag at 2.83 Å"}, "shortest_distances_of_other_pairs_Å": {"Li–Tc": 3.82}, "lowest_mixture_of_other_formulas": [{"formula": "Ag2TcBr6", "space_group": "R-3", "share_of_atoms": 0.5, "formation_energy_eV_per_atom": -0.522, "structure_is_from": "our own calculations"}, {"formula": "Li2TcBr6", "space_group": "R-3", "share_of_atoms": 0.5, "formation_energy_eV_per_atom": -1.119, "structure_is_from": "our own calculations"}], "energy_above_that_mixture_meV_per_atom": 16}, "notes_on_the_results": {"notes": ["Through its 6 Br, Li shares edges with 3 Tc, and corners with 6 Ag. Through its 6 Br, Ag shares corners with 6 Li and 6 Tc. Through its 6 Br, Tc shares edges with 3 Li, and corners with 6 Ag."], "on_the_method": {"known_error": "On compounds with a large volume per atom in our tests, it missed measured formation enthalpies by 0.06 eV per atom and volumes by 1.7% on average. Its competing phases and elements may have used any of our builds. Put on one zero, their energies agreed within 0.13 meV per atom in nine of ten, but about one magnetic run in fifty ended in another state."}}, "run_times": {"relaxation_and_ground_state": ["The learned potential PET-MAD, first guess at the structure, which DFT may not use (18 atoms): 16 s on 4 vCPUs (AMD EPYC).", "r²SCAN+rVV10 single point, 4 runs (18 atoms, 32 k-points): from 14 s (light settings) to 25 s (spin-polarised, light settings) on 4 vCPUs (Intel Xeon), summing to 84 s.", "r²SCAN+rVV10 single point, 6 runs (spin-polarised): from 11 s (18 atoms, 108 k-points) to 42 s (36 atoms, 54 k-points) on 16 vCPUs (Intel Xeon), summing to 2.5 min.", "r²SCAN+rVV10 relaxation (18 atoms, 32 k-points, spin-polarised, 5 steps): 11 s on 16 vCPUs (Intel Xeon).", "r²SCAN+rVV10 single point with band energies, 3 runs (36 atoms, 54 k-points, spin-polarised): from 53 s (bands at 27 k-points) to 87 s (bands at 47 k-points) on 16 vCPUs (Intel Xeon), summing to 3.4 min.", "Together these used 1.7 vCPU-hours."]}}